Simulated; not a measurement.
{"formula": "Fr3OsH7", "space_group": "Fmm2", "property": "refractive index and optical absorption", "method": {"name": "r²SCAN by independent particles, moved to HSE06's gap, without excitons, local fields, phonons or spin–orbit coupling", "program": "dft", "known_error": "In our tests on 54 crystals with direct gaps over 1.2 eV, it missed the refractive index measured below the gap by 3% on average, while Abbe numbers were about a quarter too high, and absorption near the edge was often only half the measured."}, "notes": ["If p, d or f levels of Os form a band edge, spin–orbit coupling mixes them, which can brighten a weak or forbidden transition, though not one that parity forbids, and can shrink the spread between polarisations.", "If this gap lies between the filled and the empty d levels of Os, excitations within that shell can absorb light far below it.", "The onsets share the error of HSE06's gap. In our tests on 13 compounds of Ru, Rh or Os without moments, to which it gave under 2.3 eV, HSE06's gap was always wider than the measured one, by 0.35 eV on average.", "The remaining notes are on the crystal's structure and ground state.", "Nearly all the compounds of Fr from which the hull is built are copies of like elements' compounds, so a missing competing phase is likelier than usual.", "The gap in r²SCAN is typically 20 to 30% too narrow, by our tests."], "caution": "Some of these results are doubtful; see the notes after them.", "values": {"refractive_index_at_long_wavelengths": 1.94, "electronic_permittivity": 3.76, "refractive_index_at_589_nm": 2.0, "refractive_index_at_589_nm_by_polarisation": {"along a": 1.99, "along b": 2.03, "along c": 1.98}, "birefringence_at_long_wavelengths": 0.035, "birefringence_at_589_nm": 0.05, "abbe_number": 20, "onset_of_direct_absorption_at_1_per_μm_eV": 3.47, "onset_above_band_gap_eV": 0.51, "onset_of_direct_absorption_at_10_per_μm_eV": 3.74, "direct_absorption_at_589_nm_per_μm": 0, "efficiency_of_an_ideal_solar_cell_0.5_μm_thick_by_direct_absorption_percent": 1.5}, "structure": {"cell": {"a": 9.196, "b": 9.986, "c": 9.042}, "sites": [["Fr", "4a", 0, 0, 0], ["Fr", "8b", 0.25, 0.25, 0.2411], ["Os", "4a", 0, 0, 0.4863], ["H", "4a", 0, 0, 0.6732], ["H", "8c", 0, 0.1738, 0.4867], ["H", "8d", 0.1041, 0, 0.3356], ["H", "8d", 0.1752, 0, 0.5397]], "relaxed_in": "r²SCAN", "starting_structure": "a guess, made by putting other elements into another crystal's structure, with its cell estimated from like compounds, by learned potentials and a fit to DFT's volumes"}, "ground_state": {"method": "r²SCAN", "program": "dft", "energy_above_hull_meV_per_atom": 0, "magnetic_order": "none"}, "notes_on_the_results": {"notes": ["Every transition is moved up by 0.70 eV, which makes the least direct gap 2.96 eV, as in HSE06. That is also its band gap.", "The transition across r²SCAN's least direct gap, at Γ, is forbidden or nearly so: its Kane energy 2|p|²/m is under 0.01 eV. The first transition at that point whose mean Kane energy is 1 eV or more lies 1.95 eV higher.", "Direct absorption that is under 1 per μm, but can still matter in a thick piece, begins at the least direct gap of 2.96 eV.", "Some polarisation reaches 1 per μm at 3.38 eV, and at 3.55 eV all of them do, a spread of 0.17 eV. By axis, it is first reached at 3.54 eV along a, 3.38 eV along b and 3.55 eV along c.", "Up to 10 eV, the mean ε₂, smoothed by 0.1 eV, has peaks of 1.2 at 3.9 eV, 2.6 at 5.2 eV, 4.9 at 6.3 eV and 4.1 at 7.1 eV.", "Sunlight (AM1.5G) offers 2.1 mA/cm² above the band gap of 2.96 eV, of which a film 500 nm thick on a mirror, with no reflection at its front, absorbs 0.6. With only the radiative loss of a perfect absorber with that gap, a film's efficiency would be 1.5%.", "Spin–orbit coupling, which is left out, narrows the least direct gap by 0.12 eV, and may move the onsets by as much."]}, "run_times": {"this_property": ["HSE06 single point with band energies (11 atoms, 4×4×4 k-mesh, bands at 1 k-point): 17 s on 16 vCPUs (Intel Xeon).", "r²SCAN single point with independent-particle optics, 2 runs (11 atoms, 75 k-points): 28 s (1 k-point for the optics, 23 empty bands) and 90 s (46 empty bands, k·p interpolation between the k-points) on 4 vCPUs (Intel Xeon).", "Together these used 12 vCPU-minutes."]}}